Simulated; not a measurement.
{"formula": "Mg3Ni3PdO8", "space_group": "R-3m", "property": "refractive index and optical absorption", "method": {"name": "r²SCAN+U by independent particles, moved to HSE06's gap, without excitons, local fields, phonons or spin–orbit coupling", "program": "dft", "known_error": "We have no test on magnets, and in our tests on 54 other crystals with direct gaps over 1.2 eV, it missed the refractive index measured below the gap by 3% on average."}, "notes": ["In a magnet one shift for all transitions is crude, and those within an ion's own shell, which colour many such crystals, are missing.", "The onsets share the error of HSE06's gap. In our tests on 44 magnetic insulators of 3d metals, HSE06 missed the measured gap, mostly an edge of absorption, by 0.7 eV on average, and was usually too wide.", "The remaining notes are on the crystal's structure and ground state.", "In our tests on oxides of divalent Mn or Ni, the gap in r²SCAN with a U was mostly too narrow, by up to 1.8 eV.", "r²SCAN+U can choose the wrong magnetic order, or give one to a crystal that really has none."], "structure": {"cell": {"a": 5.961, "c": 14.516}, "sites": [["Mg", "9d", 0.5, 0, 0.5], ["Ni", "9e", 0.5, 0, 0], ["Pd", "3a", 0, 0, 0], ["O", "6c", 0, 0, 0.2485], ["O", "18h", 0.1581, 0.8419, 0.0791]], "relaxed_in": "r²SCAN+U (U = 2.4 eV on Ni)", "starting_structure": "a calculated one from the Alexandria database"}, "values": {"refractive_index_at_long_wavelengths": 2.09, "electronic_permittivity": 4.36, "refractive_index_at_589_nm": 2.16, "refractive_index_at_589_nm_by_polarisation": {"across c": 2.17, "along c": 2.15}, "birefringence_at_long_wavelengths": 0.014, "birefringence_at_589_nm": 0.011, "abbe_number": 20, "onset_of_direct_absorption_at_1_per_μm_eV": 3.83, "onset_above_band_gap_eV": 0.56, "onset_of_direct_absorption_at_10_per_μm_eV": 4.17, "direct_absorption_at_589_nm_per_μm": 0, "efficiency_of_an_ideal_solar_cell_0.5_μm_thick_by_direct_absorption_percent": 0.3}, "ground_state": {"method": "r²SCAN+U", "program": "dft", "energy_above_hull_meV_per_atom": 10, "magnetic_order": "antiferromagnetic"}, "notes_on_the_results": {"notes": ["Every transition is moved up by 1.16 eV, which makes the least direct gap 3.61 eV, as in HSE06. The band gap in HSE06 is 3.27 eV, and without phonons nothing is absorbed between the two.", "The transition across r²SCAN+U's least direct gap is forbidden or nearly so: its Kane energy 2|p|²/m is under 0.01 eV. The first transition at that point whose mean Kane energy is 1 eV or more lies 1.64 eV higher.", "Some polarisation reaches 1 per μm at 3.76 eV, and at 3.89 eV all of them do, a spread of 0.14 eV. By axis, it is first reached at 3.89 eV across c and 3.76 eV along c.", "Up to 11 eV, the mean ε₂, smoothed, has peaks of 5.9 at 5.4 eV and 3.4 at 7.3 eV."]}, "run_times": {"this_property": ["HSE06 single point with band energies (30 atoms, 36 k-points, bands at 3 k-points, spin-polarised): 1.7 min on 16 vCPUs (AMD EPYC).", "r²SCAN+U single point with independent-particle optics, 2 runs (30 atoms, 200 k-points, spin-polarised): 60 s (1 k-point for the optics, 80 empty bands) and 18 min (113 empty bands) on 16 vCPUs (AMD EPYC).", "Together these used 5.4 vCPU-hours."]}}